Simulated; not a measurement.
{"formula": "Cu3B7O13Cl", "space_group": "F-43c", "property": "Bader charges", "method": {"name": "r²SCAN+U (U = 3 eV on Cu), with Bader's analysis of the density", "program": "our DFT code", "known_error": "In our tests on over 100 crystals, our DFT code's and VASP's mean charges of an element differed by 0.01 e in the median, and by about 0.3 e at most, in perchlorates, where our DFT code's match a calculation with all the electrons."}, "notes": ["A Bader charge is not an oxidation state: in a salt it's usually smaller, and in an alloy it also counts how the atoms share the space.", "Our own script averages the atoms' charges, and gives any maximum of the density on a bond between two like atoms of a non-metal or metalloid to those atoms.", "The remaining notes are on the crystal's structure and ground state.", "In our tests on ten oxides and oxychlorides of divalent Cu, the gap in r²SCAN with a U missed measured ones by 0.4 eV on average, and was from 1.0 too narrow to 0.4 too wide.", "r²SCAN+U can choose the wrong magnetic order, or give one to a crystal that really has none."], "caution": "The crystal's structure or ground state is in some doubt; see the notes after the results.", "values": {"mean_charges_e": {"Cu": 1.32, "B": 2.43, "O": -1.56, "Cl": -0.75}, "mean_basin_volumes_Å3": {"Cu": 10.4, "B": 1.1, "O": 11.2, "Cl": 27.9}}, "structure": {"cell": {"a": 11.93}, "sites": [["Cu", "24c", 0, 0.25, 0.25], ["B", "24d", 0.25, 0, 0], ["B", "32e", 0.0811, 0.0811, 0.0811], ["O", "8a", 0, 0, 0], ["O", "96h", 0.0174, 0.0994, 0.1804], ["Cl", "8b", 0.25, 0.25, 0.25]], "relaxed_in": "r²SCAN+U (U = 3 eV on Cu)", "starting_structure": "a calculated one from the Materials Cloud three-dimensional crystals database, as copied in the data set Massive Atomic Diversity"}, "ground_state": {"method": "r²SCAN+U", "program": "our DFT code", "energy_above_hull_meV_per_atom": 0, "magnetic_order": "antiferromagnetic"}, "notes_on_the_results": {"notes": ["The remaining notes are on the crystal's structure and ground state.", "In rougher runs, whose k-points may differ, another magnetic order lies only 1.8 meV per Cu above the one that is given, and has a gap in r²SCAN+U that is about 0.4 eV narrower."]}, "run_times": {"this_property": ["Our DFT code, r²SCAN+U single point with Bader charges (48 atoms, 5×5×5 k-mesh, spin-polarised): 2.2 min on 16 vCPUs (AMD EPYC)."]}}